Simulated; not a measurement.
{"defect": "a dangling bond on Si, backed by one Ge, one O and one Si", "passivant": "H", "place": "0.4 Å into the Si₀.₅Ge₀.₅ from interface 4, the lower (001) face of Si₀.₅Ge₀.₅ under SiO₂", "stack": "HfO₂/SiO₂ on Si₀.₅Ge₀.₅(001)", "series": ["one dangling bond's passivants (at H114, a dangling bond on Si, backed by one Ge, one O and one Si) in a stack of HfO₂/SiO₂ on Si₀.₅Ge₀.₅(001), by the passivant", "H on the dangling bonds in a stack of HfO₂/SiO₂ on Si₀.₅Ge₀.₅(001)", "H, at the dangling bond that H114 leaves in a stack of HfO₂/SiO₂ on Si(001), and in stacks of the same bonding, by the channel's share of Ge"], "model": "The clean cell has 289 atoms and is 10.9 × 10.9 Å in the plane. It repeats 16 Å of Si₀.₅Ge₀.₅, 6 Å of amorphous SiO₂, 10 Å of amorphous HfO₂ and 6 Å of amorphous SiO₂, with no vacuum. The cell is a periodic stack of 16 Å of Si₀.₅Ge₀.₅(001), at Si's r²SCAN lattice in the plane, and 10 Å of amorphous HfO₂, of about 9.5 g/cm³, with 6 Å of amorphous SiO₂ between them on each side. The alloy is ordered, and its outermost plane on each face is all Si. The channel's two faces have 24 Si–O and 4 Si–H bonds, and 2 Si–Si between their own atoms. The film has just enough oxygen to close every shell. The learned potentials NEP89 and PET-MAD melted the film and cooled it over about 160 ps, with restraints that kept the faces' chosen bonds, the layers and a small dipole, and kept it from crystallising. It was chosen from several such quenches for a clean gap and a weak field in the channel, in r²SCAN, as HfO₂/SiO₂ on Si(001), whose elements were then changed. r²SCAN made and undid 12 defects in it, to let it settle, and relaxed its atoms and its period. A real interface has many local structures, and this is only one model.", "method": "Plane-wave PAW DFT in our DFT code, with waves that fade out about a cutoff of 510 eV and end at 561, the one k-point (¼, ¼, ¼) and 0.01 eV of Gaussian smearing. The meta-GGA r²SCAN and the screened hybrid HSE06 each relaxed all the atoms, at a fixed lattice. The learned potential PET-MAD, which knows no charge, relaxed 10 starts of the bare defect and 12 with the passivant, and proposed their forms. Rough neutral single points, and then the relaxed states' orbitals, suggested which charges could be stable with the Fermi level between about -1.6 and 2.5 eV on HSE06's scale below. No charge past ±4 was tried, nor past ±2 in a cell that differs from the clean one only by an O atom or an added H. r²SCAN relaxed the likeliest forms, and any that were built by rule, with the charge +1, 0 or −1 when bare and 0, −1 or −2 with the passivant. In each charge that the passivated one held, it also relaxed any new form among the lowest two that another learned potential found from those forms and 32 or more distortions. HSE06 relaxed the lowest of them, and further starts. Each charge's lowest state was then solved again with a free spin and a search for lower electronic states. A charge counts only if it stays at the defect, and its periodic images are removed by this study's own solution of Komsa and Pasquarello's model for layered dielectrics. The single points are only of the charges that HSE06 holds. So small a cell can't show a shallow level. A layer's band edges are calculated apart, in the same functional on a k-mesh, and lined up by the potential at its inner atoms. They are the bulk material's, and lack a thin layer's confinement, though a monolayer's are those of the lone sheet. A crystal's have r²SCAN's shift from spin–orbit coupling, which nothing else has, and a glass's lie in the tails of its bands. No energy has vibrations or temperature.", "known_errors": "Against 10 measured activation energies of H₂'s reaction with dangling bonds and of the H's loss, with zero-point terms, HSE06 was 0.35 eV off on average (16% of their size). That missed our marks, but beat predicting no change between like cases. The others' mean misses were: HISS 0.36 eV (17%), r²SCAN 0.39 eV (18%). At the Si and Ge of a channel, its barriers counted from H₂ in the gas were on average 0.33 eV too low (21%), and its energies to free an H atom 0.48 eV too high (18%). Some of the measured barriers count from H₂ dissolved in the oxide, which could move that first error by 0.1 eV (6%) either way. Those are all in Si, SiGe, SiC or SiO₂, and no other material's, passivant's or step's energy was checked. r²SCAN's anharmonic X–H stretches were on average 2.6% from 12 measured ones, some of them on free surfaces. That failed our check, as it did no better between like cases than predicting no change. Against 10 measured levels of dangling bonds at Si and SiC under SiO₂, HSE06 was 0.58 eV off on average (28% of the gap). That failed our check, as it did no better between like cases than predicting no change. On Si its +1/0 levels were on average 0.31 eV too low (28%), and its 0/−1 levels 0.13 eV too high (12%). On SiC those of a C adatom over a second-layer C, which may not be the measured centre, were 2.01 eV too high (62%). Against 46 measured levels of main-group defects in bulk crystals, placed in the middle of such stacks' channels, HSE06 gave a value for 43, and was 0.13 eV off on average (7% of the gap). That missed our marks, but beat predicting no change between like cases. Against 24 measured levels of transition metals placed likewise, HSE06 was 0.18 eV off on average (13% of the gap). That passed our check. Against 9 measured levels in insulators, which are less surely assigned, HSE06 gave a value for 7, and was 0.54 eV off on average (8% of the insulator's calculated gap), mostly too low. That missed our marks, but beat predicting no change between like cases. Against 36 measured valence offsets at insulators, HSE06 was 0.73 eV off on average (36% of their size), mostly too low. That missed our marks, but beat predicting no change between like cases. HSE06's isotropic hyperfine couplings were a median of 22% from 9 measured ones. That missed our marks, but beat predicting no change between like cases. This stack's HSE06 barrier for holes from amorphous HfO₂ into amorphous SiO₂, as a mean over its interfaces, is 0.54 eV (53%) under the median of 2 laboratories' measurements. This stack's HSE06 barrier for electrons from Si₀.₅Ge₀.₅ into amorphous SiO₂, as a mean over its interfaces, is 0.75 eV (24%) under one laboratory's measurement. A 4×4 k-mesh moved r²SCAN's formation energies of seven defects by up to 0.03 eV (about 1%) in a stack on Si that is 12 Å wide, and a Si vacancy's by 0.18 eV (about 5%) in one of 11 Å. The search for forms had one round unless the method says two, and it can miss a lower one, above all in a glass. After one round, a harder search put some charge over 0.1 eV lower in r²SCAN in 18 of 70 random defects, by 0.55 eV on average (19% of those formation energies) and up to 1.3. After two, a third round did so in 8 of 50 others, by 0.47 eV on average (23% of those formation energies) and up to 1.0. A state with fewer than two unpaired electrons had our DFT code's light search for lower electronic states, and its standard one lowered none of 180 such states. In 139 defects, VASP's r²SCAN levels on the same structures differed by 0.02 eV on average (0.8% of the first layer's HSE06 gap). In 73 cases drawn at random, a wider search from another seed found a passivated form over 0.1 eV lower in r²SCAN for 21, by up to 3.44 eV (74% of its binding energy). In 69 cases, VASP's r²SCAN binding energy on the same structures differed by 0.03 eV on average (0.5%).", "notes": ["The passivated site is the clean stack's own, which was built round this H.", "In each charge the search preferred forms in which the passivant stays as a cap on that atom. One with other bonds can be lower.", "The lone interstitial: In HSE06's charge +1 it brings the new bonds Si47–H290 and Si52–H290. In HSE06's charge −1 it brings the new bond Si58–H290.", "Bare: At a level outside the gap of Si₀.₅Ge₀.₅, one of the two charges would in time give its carrier to those bands. It stays at the defect here, since this thin cell's gap is wider or its own atoms hold it.", "With the passivant: Other charges were tried only in r²SCAN, which gave none that HSE06 took up. This cell can't show a shallow level.", "With the passivant: The defect may have further levels in its own layer's wider gap, since a charge whose orbital lies in the bands of Si₀.₅Ge₀.₅ can't be kept on it here."], "conventions": "Edges, levels and orbitals count from each functional's own valence edge of Si₀.₅Ge₀.₅, where that layer comes nearest to the bare defect, though a lone interstitial inside that layer counts from the edge at its own place. A built-in field makes that edge vary with depth, which moves any energy that changes the charge. A binding energy is what it takes to remove the passivant, and a reaction energy is negative where passivation gives energy off. An energy at an edge or at mid-gap has the Fermi level there in Si₀.₅Ge₀.₅, and each defect in its lowest held charge. Atoms keep their numbers in the clean stack, added ones follow those, and z runs across the layers. Each near atom is at its periodic image nearest the defect, so a bond may cross the cell's edge. An IAO charge is an atom's charge in our DFT code's intrinsic atomic orbitals.", "band_edges_eV": {"HSE06": {"Si₀.₅Ge₀.₅": {"valence": 0.0, "conduction": 0.74}, "amorphous HfO₂": {"valence": -3.73, "conduction": 1.82}, "amorphous SiO₂": {"valence": -4.29, "conduction": 3.18}}, "HISS": {"Si₀.₅Ge₀.₅": {"valence": 0.0, "conduction": 0.98}, "amorphous HfO₂": {"valence": -4.19, "conduction": 2.17}, "amorphous SiO₂": {"valence": -4.85, "conduction": 3.7}}, "TASK": {"Si₀.₅Ge₀.₅": {"valence": 0.0, "conduction": 0.72}, "amorphous HfO₂": {"valence": -3.48, "conduction": 1.83}, "amorphous SiO₂": {"valence": -4.07, "conduction": 4.43}}, "r²SCAN": {"Si₀.₅Ge₀.₅": {"valence": 0.0, "conduction": 0.42}, "amorphous HfO₂": {"valence": -3.21, "conduction": 1.24}, "amorphous SiO₂": {"valence": -3.66, "conduction": 2.7}}, "G₀W₀ from HSE06, in the bulk crystal, on HSE06's scale, with no like correction to the defect's levels": {"known_error": "G₀W₀'s edges aren't shown to be better than the hybrids'. It has no vertex terms or vibrations, its gap of Si is 1.41 eV, or 26% over the 1.12 measured at room temperature, and a start from r²SCAN made seven crystals' gaps 6 to 15% narrower.", "Si₀.₅Ge₀.₅": {"valence": -0.55, "conduction": 0.43}}}, "binding_energy_eV": {"against a free H atom": {"with both in charge 0": {"HSE06": 3.64, "HISS": 3.71, "r²SCAN": 3.65}, "at the valence edge": {"HSE06": 3.64, "HISS": 3.71, "r²SCAN": 3.65}, "at mid-gap": {"HSE06": 3.64, "HISS": 3.71, "r²SCAN": 3.65}, "at the conduction edge": {"HSE06": 3.41, "HISS": 3.57, "r²SCAN": 3.54}}, "against interstitial H, as found at one place 6.7 Å into the Si₀.₅Ge₀.₅": {"at the valence edge, where HSE06 gives that the charge +1": {"HSE06": 2.65, "r²SCAN": 2.75}, "at mid-gap, where HSE06 gives that the charge −1": {"HSE06": 2.77, "r²SCAN": 2.65}, "at the conduction edge, where HSE06 gives that the charge −1": {"HSE06": 2.17, "r²SCAN": 2.33}}}, "reaction_energy_at_mid-gap_eV": {"exchanging atoms with H₂ molecules": {"HSE06": -1.37, "HISS": -1.45, "r²SCAN": -1.32}}, "effect on the gap of Si₀.₅Ge₀.₅": {"bare, it has a deep level in the gap; with the passivant, it is neutral across the gap": ["HSE06", "HISS", "r²SCAN"]}, "lowest_held_charges_as_the_Fermi_level_rises_through_that_gap": {"bare": {"HSE06": ["0", "−1"], "HISS": ["0", "−1"], "TASK": ["0", "−1"], "r²SCAN": ["0", "−1"]}, "passivated": {"HSE06": ["0"], "HISS": ["0"], "r²SCAN": ["0"]}}, "charge_transition_levels_eV": {"bare": {"+1/0": {"HSE06": -0.17, "HISS": -0.09, "TASK": -0.56, "r²SCAN": -0.39}, "0/−1": {"HSE06": 0.51, "HISS": 0.84, "TASK": 0.29, "r²SCAN": 0.31}}, "passivated": "No deep level was found."}, "agreement_of_the_functionals": {"spread_of_the_binding_energy_at_mid-gap": "0.07 eV, or 2% of HSE06's binding energy", "all_give_the_reaction_with_the_elements_one_sign": true, "all_give_one_effect_on_the_gap": true}, "bare_at_mid-gap_in_HSE06": [{"charge": "0", "net_spin_moment_mu_B": 1, "atoms": [{"atom": "Si4", "bonds_angstrom": {"O110": 1.639, "Si10": 2.334, "Ge15": 2.376}, "bond_angles_degrees": [102.1, 103.4, 112.8], "iao_charge": 0.55, "iao_charge_in_the_clean_stack": 0.72}], "largest_move_of_a_host_atom_angstrom": {"within 5 Å": 0.03, "beyond": 0.01}, "hirshfeld_spins": {"Si4": 0.58}, "hyperfine_couplings_MHz": [{"atom": "Si4", "isotope": "Si-29", "isotropic": -466.3, "principal_values": [-593.5, -404.2, -401.1]}, {"atom": "Si10", "isotope": "Si-29", "isotropic": -42.8, "principal_values": [-62.0, -34.0, -32.4]}, {"atom": "O110", "isotope": "O-17", "isotropic": -28.3, "principal_values": [-44.9, -20.4, -19.6]}, {"atom": "Ge15", "isotope": "Ge-73", "isotropic": -19.1, "principal_values": [-24.7, -16.7, -16.0]}], "localised_orbitals": [{"eV": -0.63, "spin": "up", "filling": 1.0, "share_on_the_near_atoms": 0.67, "largest_shares": {"Si4": 0.35, "Si10": 0.07, "Ge15": 0.06}}, {"eV": 1.04, "spin": "down", "filling": 0.0, "share_on_the_near_atoms": 0.66, "largest_shares": {"Si4": 0.36, "Si10": 0.07, "Ge15": 0.06}}], "included_correction_for_periodic_images_eV": 0.0}], "passivated_in_HSE06": [{"charge": "0", "net_spin_moment_mu_B": 0, "atoms": [{"atom": "Si4", "bonds_angstrom": {"H114": 1.487, "O110": 1.634, "Si10": 2.328, "Ge15": 2.37}, "bond_angles_degrees": [103.3, 104.1, 108.7, 112.4, 112.4, 114.9], "iao_charge": 0.72, "iao_charge_in_the_clean_stack": 0.72}, {"atom": "H114", "bonds_angstrom": {"Si4": 1.487}, "iao_charge": -0.11, "iao_charge_in_the_clean_stack": -0.11}], "distances_across_the_defect_angstrom": {"Si4–H114": 1.49}, "largest_move_of_a_host_atom_angstrom": {"within 5 Å": 0.0, "beyond": 0.0}, "included_correction_for_periodic_images_eV": 0.0, "near_atoms_angstrom": {"H114": [0.3, 0.27, -0.62], "Si4": [-0.3, -0.27, 0.62], "O110": [-1.43, -1.38, 0.21], "Si10": [-1.5, 1.27, 1.89], "Ge15": [1.27, -1.49, 1.92], "Si3": [-2.36, -2.66, 0.63], "O115": [2.73, 2.34, -0.63], "O155": [-1.97, -1.71, -2.87], "O152": [0.8, 3.12, -2.18], "Si1": [-2.73, 2.9, 0.66], "Si7": [2.88, -2.75, 0.74], "Si18": [-0.08, 2.55, 3.3], "O109": [-1.48, 3.91, 0.41], "Si185": [2.41, 2.79, -2.13], "Ge23": [2.68, -0.11, 3.33], "Ge19": [-2.8, -0.2, 3.27], "O113": [-2.53, -3.44, -0.79], "Ge20": [-0.02, -2.88, 3.42], "O199": [2.87, 1.62, -3.14]}}], "hydrogen's_vibrations_in_r²SCAN": {"charge": "0", "stretches_with_only_that_bond's_atoms_moving_per_cm": [{"bond": "Si4–H114", "length_angstrom": 1.488, "with_H": {"harmonic": 2178, "anharmonic_fundamental": 2107}, "with_D": {"harmonic": 1567, "anharmonic_fundamental": 1530}}], "harmonic_modes_of_its_H_with_all_other_atoms_held_per_cm": [639, 738, 2141], "their_zero_point_energy_eV": {"H": 0.218, "D": 0.154}}, "charges_tried_and_not_held_with_the_passivant": {"r²SCAN": {"−1": "an electron lay in the stack's own empty states, wholly or in part", "−2": "an electron lay in the stack's own empty states, wholly or in part"}}, "run_times": ["r²SCAN relaxation in our DFT code, 23 runs (288 to 290 atoms): 192 to 1,393 s each on 16 vCPUs (AMD EPYC, Intel Xeon).", "search of the defect's forms with the learned potential PET-MAD, 4 runs (288 to 290 atoms): 231 to 330 s each on 16 vCPUs (AMD EPYC, Intel Xeon).", "r²SCAN single point with a search for lower states in our DFT code, 9 runs (288 to 290 atoms): 249 to 912 s each on 32 vCPUs (AMD EPYC, AMD EPYC 9755, Intel Xeon).", "r²SCAN rough single points on the proposed forms in our DFT code, 6 runs (288 to 290 atoms): 112 to 241 s each on 16 vCPUs (AMD EPYC, AMD EPYC 9755, Intel Xeon).", "r²SCAN relaxation in our DFT code, 13 runs (288 to 290 atoms): 212 to 785 s each on 32 vCPUs (AMD EPYC, AMD EPYC 9755, Intel Xeon).", "HSE06 relaxation in our DFT code, 4 runs (288 to 289 atoms): 27 to 48 s each on one H200.", "HSE06 single point with a search for lower states in our DFT code, 4 runs (288 to 289 atoms): 78 to 83 s each on one H200.", "HISS single point with a search for lower states in our DFT code, 4 runs (288 to 289 atoms): 95 to 116 s each on one H200.", "TASK single point with a search for lower states in our DFT code, 4 runs (288 to 289 atoms): 223 to 632 s each on 32 vCPUs (AMD EPYC).", "relaxations with a learned potential, and not DFT, 7 runs (289 to 290 atoms): 5 to 14 s each on one shared H100.", "HSE06 relaxation in our DFT code, 4 runs (289 to 290 atoms): 326 to 2,192 s each on 32 vCPUs (AMD EPYC, Intel Xeon).", "HSE06 single point with a search for lower states in our DFT code, 5 runs (289 to 290 atoms): 74 to 93 s each on one H100.", "HISS single point with a search for lower states in our DFT code (289 atoms): 100 s on one H100.", "r²SCAN displacements of hydrogen in our DFT code (289 atoms): 926 s on 16 vCPUs (AMD EPYC).", "HSE06 relaxation in our DFT code, 8 runs (290 atoms): 25 to 61 s each on one H100.", "r²SCAN relaxation in our DFT code (290 atoms): 17 s on one H100."]}